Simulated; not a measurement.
{"formula": "Ca3MgO4", "space_group": "Cmmm", "property": "point defect", "of": {"defect": "N on O's site", "site": ["O", "4h", 0.2641, 0, 0.5]}, "method": {"name": "HSE06 supercell at one k-point, with the atoms held where r²SCAN left them after a search in PBEsol, and corrected for its size, with a higher spin's energy counted from its closed shell's by a second code", "program": "VASP 6.6.1, with our DFT code for the band gap and the permittivities, our DFT code for the energy of a higher spin against its closed shell, and pydefect 0.10.1 for the correction", "known_error": "Only two deep acceptors' levels were checked, which were 0.06 and 0.13 eV deeper than measured. None of those checks against measurement had a state whose energy was counted from its closed shell's by a second code, as one is here."}, "notes": ["The remaining notes are on the crystal's structure and ground state.", "The gap in r²SCAN is typically 20 to 30% too narrow, by our tests."], "caution": "Some of these results are doubtful; see the notes after them.", "values": {"host_band_gap_eV": 5.61, "stable_charges": null, "transition_levels": [{"charges": "+3/+2", "above_valence_band_eV": null, "below_conduction_band_eV": null}, {"charges": "+2/0", "above_valence_band_eV": null, "below_conduction_band_eV": null}, {"charges": "0/-1", "above_valence_band_eV": 2.41, "below_conduction_band_eV": 3.2}]}, "structure": {"cell": {"a": 6.602, "b": 9.329, "c": 3.302}, "sites": [["Ca", "2a", 0, 0, 0], ["Ca", "4f", 0.25, 0.25, 0.5], ["Mg", "2b", 0.5, 0, 0], ["O", "4h", 0.2641, 0, 0.5], ["O", "4i", 0, 0.2577, 0]], "relaxed_in": "r²SCAN", "starting_structure": "a calculated one from the Alexandria database"}, "ground_state": {"method": "r²SCAN", "program": "our DFT code", "energy_above_hull_meV_per_atom": 85, "magnetic_order": "none"}, "notes_on_the_results": {"notes": ["Charges from +3 to −1 were calculated, in a supercell of 72 atoms whose images lie 9.9 Å apart. There, at one mean-value k-point, away from Γ, VASP relaxed 23 defect structures with PBEsol, and then, with r²SCAN, the best at each charge that the defect held. A relaxation stops, often at its first step in the second functional, once it is predicted to gain under 4 meV more in the first or 8 meV in the second, and that gain is counted. One that runs out of steps may have up to 50 meV left. The size correction (after Kumagai and Oba) uses a static permittivity of 16.3 to 19.0 by axis. Of two sites it is on the one that is lowest at a charge of −1, by 0.29 eV in PBEsol. Its other charges were started only there, and on another site its levels may differ.", "VASP then ran HSE06 on five of the defect's structures and on the perfect cell, with the atoms held. Those are the states that were stable in r²SCAN or might become so, and the hybrid hasn't tested any other charge. The valence-band top is the perfect cell's highest level, moved by r²SCAN's step from its k-point to the true top, and the gap of 5.6 eV is HSE06's by our DFT code.", "The level (0/−1) lies 2.41 eV above the valence-band top and 3.20 eV below the conduction-band bottom.", "At a charge of −1, it has 2 Mg at 2.18 Å and 4 Ca at 2.34 Å, where O had 2 Mg at 2.27 Å and 4 Ca at 2.33 to 2.40 Å. At a charge of 0, with one unpaired electron and 81% of the atoms' spin on one N, it has 2 Mg at 2.25 Å and 4 Ca at 2.36 to 2.49 Å, where O had 2 Mg at 2.27 Å and 4 Ca at 2.33 to 2.40 Å. At a charge of +2, with one unpaired electron and 69% of the atoms' spin on one N, it has 1 O at 1.41 Å and 2 Mg at 2.12 Å, where O had 2 Mg at 2.27 Å and 4 Ca at 2.33 to 2.40 Å (of which 4 Ca are now 2.55 to 3.22 Å away), and lies 0.9 Å off the site, and one O atom has moved 0.8 Å towards the defect's site. At a charge of +3, with two unpaired electrons and 80% of the atoms' spin on one N and one O, it has 1 O at 1.30 Å and 2 Mg at 2.16 Å, where O had 2 Mg at 2.27 Å and 4 Ca at 2.33 to 2.40 Å (of which 4 Ca are now 3.08 to 4.17 Å away), and lies 1.8 Å off the site.", "Where a closed shell's last filled and first empty orbitals lay close in energy and were at least partly localised, our DFT code relaxed it in r²SCAN both without spin and as a triplet. For the charge of +3, where they lay 0.57 eV apart, the triplet was then relaxed in VASP too, and there it lies 0.46 eV lower than the closed shell, and so takes its place. Our DFT code then ran HSE06 on both spins, each held at its own structure in r²SCAN. The higher spin's energy is VASP's for the closed shell plus our DFT code's difference, and its atoms' spins are our DFT code's, by Hirshfeld's partition. In HSE06 the triplet at +3 is 0.55 eV lower than the closed shell, and takes its place. No state with opposed spins and no net moment was sought.", "At a charge of +3, HSE06 leaves a force of 0.9 eV/Å, net of any in the perfect cell, on an atom, so that state might gain up to some tenths of an eV by relaxing.", "Each charge's spin was chosen at a k-point that splits degenerate levels, and in PBEsol unless another came close there or a triplet was run as above, so a higher one may be the true one. Only the nearest neighbours are listed, so longer bonds may be left out.", "HSE06 often makes so wide a gap too narrow, by a few tenths of an eV or, in the widest, by over 2 eV, so levels may lie further from one edge or both than is given, and one just inside the true gap may be missed.", "With two or more holes, this defect may have a lower structure than the search found, since the atoms around it can then bond or move in more ways than were tried. So the values that this is likeliest to change aren't given, and the others are for the structures that were found."]}, "run_times": {"this_property": ["Our DFT code, r²SCAN single point (8 atoms, 96 k-points): 4 s on 4 vCPUs (AMD EPYC).", "Our DFT code, HSE06 single point with band energies (8 atoms, 54 k-points, bands at 1 k-point): 13 s on 16 vCPUs (AMD EPYC).", "Our DFT code, r²SCAN single point with band energies (8 atoms, 225 k-points, bands at 4 k-points): 6 s on 4 vCPUs (AMD EPYC).", "Our DFT code, r²SCAN DFPT Γ-point phonons, permittivity and Born charges with their ground state (8 atoms, 96 k-points, further k-points of its own for the field's response): 14 s on 16 vCPUs (AMD EPYC).", "pydefect, finite-size charge corrections, 31 runs: 2 to 3 s each on 4 vCPUs, summing to 82 s.", "Our DFT code, r²SCAN relaxation of a supercell's atoms, to compare its spins, 2 runs (72 atoms, 1 k-point): 81 s (2 steps) and 4.7 min (spin-polarised, 3 steps) on 4 vCPUs (Intel Xeon).", "Our DFT code, HSE06 single point of a supercell, to compare its spins, 2 runs (72 atoms, 1 k-point): 6.4 min and 9.4 min (spin-polarised) on 4 vCPUs (Intel Xeon).", "Its runs, timed or not, include those on the perfect crystal, and the semilocal search for the defect's structures."]}}